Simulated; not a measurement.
{"formula": "Ag5AuTe4", "space_group": "C2/m", "property": "band gap", "method": {"name": "HSE06, without phonons or spin–orbit coupling, but for the values that name the coupling", "program": "dft", "known_error": "In our tests HSE06 closed several narrow gaps, of up to 0.3 eV, and an optical one of 0.75 eV. A zero can also be false where the real crystal has a lower symmetry."}, "notes": ["The calculation keeps the crystal's symmetry, so it could miss a gap that needs orbitals or charges to order, or atoms to pair."], "structure": {"cell": {"a": 14.543, "b": 4.174, "c": 8.559, "beta": 94.91}, "sites": [["Ag", "2a", 0, 0, 0], ["Ag", "4i", 0.362, 0, 0.5704], ["Ag", "4i", 0.4571, 0, 0.2518], ["Au", "2c", 0, 0, 0.5], ["Te", "4i", 0.1655, 0, 0.6646], ["Te", "4i", 0.3803, 0, 0.9001]], "relaxed_in": "r²SCAN+rVV10", "starting_structure": "a calculated one from the Alexandria database"}, "values": {"band_gap_eV": 0.0, "band_gap_with_spin_orbit_eV": 0.0}, "ground_state": {"method": "r²SCAN+rVV10", "program": "dft", "energy_above_hull_meV_per_atom": 72, "band_gap_eV": 0.0, "band_gap_with_spin_orbit_eV": 0.0, "magnetic_order": "none"}, "notes_on_the_results": {"notes": ["When HSE06 is made self-consistent with spin–orbit coupling, there is still no gap."]}, "run_times": {"this_property": ["HSE06 single point with band energies (10 atoms, 80 k-points, bands at 7 k-points): 64 s on 16 vCPUs (Intel Xeon).", "HSE06 single point (10 atoms, 80 k-points): 34 s on 16 vCPUs (Intel Xeon).", "r²SCAN+SOC single point with band energies (10 atoms, 108 k-points, with a search for the band edges over many further k-points): 39 s on 16 vCPUs (Intel Xeon).", "HSE06+SOC single point with band energies (10 atoms, 80 k-points, bands at 4 k-points): 6.4 min on 32 vCPUs (Intel Xeon).", "r²SCAN single point (10 atoms, 48 k-points): 22 s on 4 vCPUs (Intel Xeon).", "r²SCAN single point (10 atoms, 384 k-points): 23 s on 16 vCPUs (Intel Xeon).", "r²SCAN single point with band energies (10 atoms, 200 k-points, bands at 239 k-points): 18 s on 16 vCPUs (Intel Xeon).", "Together these used 4.2 vCPU-hours."]}}